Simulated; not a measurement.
{"formula": "NbSe2", "space_group": "P-3m1", "property": "plasma frequency and Fermi velocity", "method": {"name": "r²SCAN+rVV10", "program": "The DFT code and BoltzTraP2 26.3.1", "known_error": "In our tests on 28 metals, its plasma frequencies missed the measured ones by 13% in the median and were mostly too high, most of all in the magnets Fe and FeSn, at 1.7 and 2.6 times the measured."}, "notes": ["BoltzTraP2 interpolated the bands from 348 irreducible k-points. The sums over the Fermi surface are at 300 K, without spin–orbit coupling. The plasma frequency is Drude's, unscreened. All electrons are taken to have one mean free path λ, which isn't calculated. Correlations that make electrons heavier are left out."], "values": {"plasma_frequency_eV": 4.14, "rms_fermi_velocity_1e5_m_per_s": 4.95, "resistivity_times_mean_free_path_1e-16_ohm_m2": 14.9, "lowest_plasma_frequency_eV": 2.43, "highest_plasma_frequency_eV": 4.77, "resistivity_times_mean_free_path_along_best_axis_1e-16_ohm_m2": 11.6, "resistivity_times_mean_free_path_along_worst_axis_1e-16_ohm_m2": 33.7}, "measured": ["Measured on NbSe2 (P63/mmc): plasma energy 1.21 eV (along c, from the integrated optical conductivity, on a single crystal).", "Measured on NbSe2 (P63/mmc): plasma energy 2.71 eV (in the basal plane, conductivity sum rule to 8)."], "structure": {"cell": {"a": 3.486, "c": 6.28}, "sites": [["Nb", "1a", 0, 0, 0], ["Se", "2d", "1/3", "2/3", 0.2626]], "relaxed_in": "r²SCAN+rVV10", "starting_structure": "a calculated one from the Materials Project"}, "ground_state": {"method": "r²SCAN+rVV10", "program": "dft", "energy_above_hull_meV_per_atom": 46, "magnetic_order": "none"}, "notes_on_the_results": {"notes": ["The plasma frequency is 4.77 eV in the ab plane and 2.43 along c, with a root mean square of 4.14.", "The resistivity times λ is 11.6 × 10⁻¹⁶ Ω m² in the ab plane and 33.7 along c, with a harmonic mean of 14.9.", "The remaining notes are on the crystal's structure and ground state.", "The crystal lies 46 meV per atom above another structure of this formula, a measured one (COD 1539310) in space group P6_3/mmc."]}, "run_times": {"this_property": ["r²SCAN+rVV10 single point with band energies, 3 runs (3 atoms, 847 k-points): from 8 s (bands at 147 k-points) to 11 s (bands at 320 k-points) on 4 vCPUs (AMD EPYC), summing to 29 s.", "BoltzTraP2, band interpolation and Boltzmann transport, 2 runs (3 atoms, 5 bands): 5 s (147 irreducible k-points) and 6 s (348 irreducible k-points) on 4 vCPUs (AMD EPYC).", "Together these used 2.7 vCPU-minutes."]}}